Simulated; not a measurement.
{"formula": "Ba6AsS4", "space_group": "Cmcm", "property": "Bader charges", "method": {"name": "r²SCAN+rVV10, with Bader's analysis of the density", "program": "our DFT code", "known_error": "In our tests on over 100 crystals, our DFT code's and VASP's mean charges of an element differed by 0.01 e in the median, and by about 0.3 e at most, in perchlorates, where our DFT code's match a calculation with all the electrons."}, "notes": ["Sites are numbered by element in the order of the structure's list, and are given only where an element's atoms differ by 0.05 e or more.", "A Bader charge is not an oxidation state: in a salt it's usually smaller, and in an alloy it also counts how the atoms share the space.", "Our own script averages the atoms' charges, and gives any maximum of the density on a bond between two like atoms of a non-metal or metalloid to those atoms.", "Electrons between the atoms, as in an electride, count as an atom's unless the density has a maximum there.", "The remaining notes are on the crystal's structure and ground state.", "r²SCAN+rVV10 can give a metal moments that are too large, or that the real one lacks, and can choose the wrong order."], "caution": "The crystal's structure or ground state is in some doubt; see the notes after the results.", "values": {"mean_charges_e": {"Ba": 1.33, "As": -1.92, "S": -1.48}, "charges_of_unlike_sites_e": {"Ba1": 1.44, "Ba2": 1.17, "Ba3": 1.42, "Ba4": 1.26}, "mean_basin_volumes_Å3": {"Ba": 30.5, "As": 50.0, "S": 37.0}, "electrons_outside_the_atoms_per_formula_unit": 0.13}, "structure": {"cell": {"a": 4.554, "b": 14.806, "c": 22.777}, "sites": [["Ba", "4a", 0, 0, 0], ["Ba", "4c", 0, 0.1796, 0.25], ["Ba", "8f", 0, 0.2743, 0.585], ["Ba", "8f", 0, 0.4519, 0.1664], ["As", "4c", 0, 0.8421, 0.25], ["S", "8f", 0, 0.0918, 0.1243], ["S", "8f", 0, 0.3618, 0.0419]], "relaxed_in": "r²SCAN+rVV10", "starting_structure": "a calculated one from the Alexandria database"}, "ground_state": {"method": "r²SCAN+rVV10", "program": "our DFT code", "energy_above_hull_meV_per_atom": 37, "magnetic_order": "ferromagnetic", "kind_of_order_is_decided_in_this_method": false}, "notes_on_the_results": {"notes": ["The density has maxima away from the nuclei, whose 0.13 electrons per formula unit belong to no atom.", "The remaining notes are on the crystal's structure and ground state.", "The magnetic order is undecided, since a rougher run with opposed spins, which are slight within the atomic spheres, ended near or below parallel spins and wasn't followed up.", "The ground state's bands, in r²SCAN+rVV10, touch or overlap only slightly, and that functional can close a real gap."]}, "run_times": {"this_property": ["Our DFT code, r²SCAN+rVV10 single point with Bader charges (22 atoms, 225 k-points, spin-polarised): 2.5 min on 16 vCPUs (AMD EPYC)."]}}